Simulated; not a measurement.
{"material": "amorphous Ta₂O₅ on GaAs", "family": "amorphous insulators on silicon, germanium and other cubic channels", "design": {"channel": "GaAs", "host": "Ta", "guest": null, "share": 0.3, "nitrogen": 0}, "what": "one periodic stack of amorphous Ta₂O₅ and GaAs(001), with two interfaces", "formula": "Ga48Ta36As40O102", "method": "A stack is periodic, with two abrupt interfaces on GaAs(001), and has no native oxide, interlayer, hydrogen or fixed charge. Both of the channel's faces end in Ga. The insulator has just enough extra anions to take the electrons of the faces' cut bonds. The insulator was melted and quenched between the faces by the learned potential PET-MAD, with every mass set to 25 u, under restraints that keep the channel whole, its back bonds free of anions, the anions apart and the film unpolarised. Then r²SCAN relaxed it for up to about eight steps at one k-point, with the channel's inner planes held, and lined up the two sides by the potentials at their atoms. The insulator's edges are medians over 6 cells of the glass alone, which PET-MAD quenched and r²SCAN relaxed. They are from PBE0 with 1/ε∞ of exact exchange, in one snapshot of PET-MAD's zero-point and 300 K vibrations. The channel's edges are HSE06's at r²SCAN's lattice, with the valence edge raised as spin–orbit coupling raises r²SCAN's. The code is our DFT code, but for the channel's lattice and spin–orbit shift and the glass's ε∞, which are VASP's.", "check_against_measurements": {"summary": "This method failed its check, against internal photoemission from one group on 12 channels and photoemission from seven groups on silicon. Between channels, a change in the insulator's conduction edge over the channel's valence edge was 0.68 eV off (root mean square), where 0.5 was allowed and predicting no change gives 0.70. A change of insulator was 0.69 eV off for electrons, against 0.64, and 0.87 for holes, against 0.92. Without silica, both were about twice as far off as predicting no change. Against internal photoemission, the conduction edges of insulators other than silica lay 0.5 eV too low on silicon, on average, and 0.5 eV too high on germanium. Barriers for holes were 0.7 eV too high on average, and Al₂O₃'s and HfO₂'s on silicon 0.9 to 2.3 eV too high. Nine of the alloy channels weren't compared, SiGe among them. The channel's gap, which the barrier for electrons subtracts, is unchecked, as are the density, the permittivity and the bonds.", "properties": {}}, "caveats": ["The potential feels no long-range field, and it sets where the ions near the interface end up, and so the interface's dipole. Melting eight pairs again in r²SCAN moved their mean barriers by up to 0.7 eV, and the standard errors leave that out.", "A stack has a gap if r²SCAN gives it over 0.3 eV at its one k-point. The others are averaged in, and the mean is unsound if they are the majority.", "By our own rule, a cell is partly crystallised if its cations' strongest Bragg peak is over half a perfect crystal's. Glassy ones have 0.15 to 0.4 of it, and some lie between.", "The hybrid's gaps of these glasses can miss those of real films by about 2 eV either way. Silica's is 9.9 eV against a measured 8.9 (Afanas'ev and Stesmans, 2000)."], "this_stack": {"electron_barrier_ev": 1.263, "hole_barrier_ev": 3.184, "r2scan_gap_at_one_k_point_ev": 0.234}, "mean_of_all_stacks": {"electron_barrier_ev": 1.08, "hole_barrier_ev": 3.368, "percent_with_a_gap": 90.0}, "partly_crystallised": false, "strongest_bragg_peak_of_the_cations": 0.237, "mean_atom_of_the_channel_faces": {"bonds_to_insulator_anions": 2.125, "bonds_to_insulator_cations": 0.062, "bonds_along_the_face": 0.125, "share_with_under_four_bonds": 0.0}, "largest_force_left_ev_angstrom": 0.692, "quench_ps": 14.1, "structure_from_learned_potential": {"lattice_angstrom": [[11.336, 0.0, 0.0], [0.0, 11.336, 0.0], [0.0, 0.0, 33.808]], "sites_fractional": [["Ga", 0.9972, 0.9985, 0.4114], ["Ga", 0.2107, 0.1917, 0.4248], ["Ga", 0.0285, 0.5351, 0.4207], ["Ga", 0.2326, 0.7465, 0.4187], ["Ga", 0.5435, 0.0536, 0.4193], ["Ga", 0.7092, 0.2052, 0.4198], ["Ga", 0.4989, 0.4981, 0.4212], ["Ga", 0.7869, 0.7777, 0.4168], ["As", 0.1265, 0.3685, 0.3835], ["As", 0.3726, 0.1249, 0.3789], ["As", 0.1283, 0.8754, 0.3726], ["As", 0.3755, 0.6276, 0.3793], ["As", 0.6271, 0.3742, 0.3799], ["As", 0.8649, 0.126, 0.3749], ["As", 0.6285, 0.8813, 0.38], ["As", 0.8797, 0.625, 0.3771], ["Ga", 0.9998, 0.2544, 0.338], ["Ga", 0.256, 0.002, 0.3349], ["Ga", 0.0009, 0.7497, 0.3344], ["Ga", 0.2497, 0.496, 0.339], ["Ga", 0.4966, 0.2542, 0.3375], ["Ga", 0.748, 0.9976, 0.3346], ["Ga", 0.5021, 0.7513, 0.338], ["Ga", 0.7494, 0.4979, 0.337], ["As", 0.125, 0.125, 0.2934], ["As", 0.375, 0.375, 0.2934], ["As", 0.125, 0.625, 0.2934], ["As", 0.375, 0.875, 0.2934], ["As", 0.625, 0.125, 0.2934], ["As", 0.875, 0.375, 0.2934], ["As", 0.625, 0.625, 0.2934], ["As", 0.875, 0.875, 0.2934], ["Ga", 0.0, 0.0, 0.2515], ["Ga", 0.25, 0.25, 0.2515], ["Ga", 0.0, 0.5, 0.2515], ["Ga", 0.25, 0.75, 0.2515], ["Ga", 0.5, 0.0, 0.2515], ["Ga", 0.75, 0.25, 0.2515], ["Ga", 0.5, 0.5, 0.2515], ["Ga", 0.75, 0.75, 0.2515], ["As", 0.125, 0.375, 0.2096], ["As", 0.375, 0.125, 0.2096], ["As", 0.125, 0.875, 0.2096], ["As", 0.375, 0.625, 0.2096], ["As", 0.625, 0.375, 0.2096], ["As", 0.875, 0.125, 0.2096], ["As", 0.625, 0.875, 0.2096], ["As", 0.875, 0.625, 0.2096], ["Ga", 0.0, 0.25, 0.1677], ["Ga", 0.25, 0.0, 0.1677], ["Ga", 0.0, 0.75, 0.1677], ["Ga", 0.25, 0.5, 0.1677], ["Ga", 0.5, 0.25, 0.1677], ["Ga", 0.75, 0.0, 0.1677], ["Ga", 0.5, 0.75, 0.1677], ["Ga", 0.75, 0.5, 0.1677], ["As", 0.125, 0.125, 0.1257], ["As", 0.375, 0.375, 0.1257], ["As", 0.125, 0.625, 0.1257], ["As", 0.375, 0.875, 0.1257], ["As", 0.625, 0.125, 0.1257], ["As", 0.875, 0.375, 0.1257], ["As", 0.625, 0.625, 0.1257], ["As", 0.875, 0.875, 0.1257], ["Ga", 0.9989, 0.0078, 0.0824], ["Ga", 0.2454, 0.253, 0.0792], ["Ga", 0.9962, 0.5025, 0.0832], ["Ga", 0.2477, 0.7547, 0.0857], ["Ga", 0.5012, 0.9992, 0.0818], ["Ga", 0.7507, 0.2477, 0.0862], ["Ga", 0.4901, 0.5068, 0.0852], ["Ga", 0.7448, 0.7523, 0.0827], ["As", 0.1054, 0.3849, 0.0355], ["As", 0.3816, 0.1221, 0.0369], ["As", 0.1325, 0.882, 0.0438], ["As", 0.3655, 0.6334, 0.0431], ["As", 0.6223, 0.3775, 0.051], ["As", 0.8683, 0.1333, 0.04], ["As", 0.6184, 0.8684, 0.0371], ["As", 0.8693, 0.6276, 0.0416], ["Ga", 0.9329, 0.2985, 0.9953], ["Ga", 0.2785, 0.9675, 0.9977], ["Ga", 0.0009, 0.7592, 0.0053], ["Ga", 0.2131, 0.5452, 0.0011], ["Ga", 0.5344, 0.2426, 0.0045], ["Ga", 0.7692, 0.9798, 0.0012], ["Ga", 0.4895, 0.7367, 0.9939], ["Ga", 0.7262, 0.5049, 0.0057], ["O", 0.0384, 0.6988, 0.8605], ["O", 0.6437, 0.4654, 0.9176], ["O", 0.8134, 0.0316, 0.4842], ["O", 0.0479, 0.004, 0.6869], ["O", 0.7006, 0.3361, 0.7171], ["O", 0.7282, 0.816, 0.6181], ["O", 0.5143, 0.3515, 0.9632], ["Ta", 0.8448, 0.874, 0.4958], ["O", 0.4107, 0.4664, 0.8953], ["O", 0.143, 0.5386, 0.6972], ["O", 0.7575, 0.7576, 0.4703], ["Ta", 0.6791, 0.3021, 0.9315], ["Ta", 0.2262, 0.4851, 0.5865], ["O", 0.1569, 0.7931, 0.6927], ["O", 0.8436, 0.876, 0.6964], ["O", 0.9921, 0.0868, 0.5298], ["Ta", 0.8534, 0.2936, 0.722], ["O", 0.5658, 0.4655, 0.6491], ["O", 0.9053, 0.8826, 0.9861], ["Ta", 0.853, 0.0089, 0.8303], ["O", 0.5046, 0.9919, 0.5445], ["Ta", 0.4722, 0.3153, 0.6304], ["Ta", 0.5213, 0.6195, 0.5102], ["O", 0.374, 0.3553, 0.7545], ["O", 0.816, 0.2817, 0.8968], ["O", 0.6951, 0.6771, 0.6839], ["Ta", 0.6163, 0.8964, 0.5783], ["O", 0.476, 0.9947, 0.4645], ["Ta", 0.2964, 0.3794, 0.806], ["O", 0.3245, 0.6655, 0.7413], ["O", 0.133, 0.6408, 0.4382], ["O", 0.9453, 0.4221, 0.8385], ["O", 0.9268, 0.3277, 0.6718], ["O", 0.4389, 0.4781, 0.5169], ["O", 0.5699, 0.2262, 0.7741], ["O", 0.242, 0.0151, 0.5168], ["Ta", 0.8253, 0.7618, 0.6574], ["O", 0.9521, 0.6285, 0.791], ["Ta", 0.2489, 0.6633, 0.6883], ["O", 0.2312, 0.8302, 0.5558], ["Ta", 0.3321, 0.7881, 0.9141], ["O", 0.2018, 0.0564, 0.9608], ["O", 0.4866, 0.2613, 0.685], ["O", 0.0817, 0.5038, 0.9184], ["O", 0.5709, 0.5945, 0.4575], ["Ta", 0.0051, 0.4786, 0.6693], ["O", 0.6898, 0.3468, 0.8293], ["Ta", 0.1161, 0.1462, 0.9269], ["Ta", 0.5588, 0.5856, 0.684], ["O", 0.4278, 0.1725, 0.6055], ["Ta", 0.1269, 0.0974, 0.8167], ["O", 0.8022, 0.3854, 0.9748], ["O", 0.4817, 0.8056, 0.5967], ["O", 0.7408, 0.9728, 0.9471], ["O", 0.4133, 0.3855, 0.447], ["O", 0.5148, 0.0526, 0.8322], ["Ta", 0.84, 0.2911, 0.8417], ["O", 0.3656, 0.8519, 0.9713], ["Ta", 0.5496, 0.1613, 0.5636], ["O", 0.9981, 0.2294, 0.9526], ["O", 0.4527, 0.8269, 0.7927], ["O", 0.0905, 0.9882, 0.5976], ["O", 0.1077, 0.6591, 0.9774], ["O", 0.1517, 0.1188, 0.8722], ["O", 0.0904, 0.5373, 0.5522], ["Ta", 0.1052, 0.904, 0.6471], ["O", 0.3394, 0.4097, 0.6243], ["Ta", 0.3211, 0.7606, 0.5943], ["O", 0.2169, 0.4134, 0.8546], ["O", 0.2894, 0.8399, 0.4592], ["O", 0.1999, 0.2327, 0.8], ["Ta", 0.5262, 0.3287, 0.7339], ["O", 0.2542, 0.3651, 0.5514], ["Ta", 0.3508, 0.6918, 0.795], ["O", 0.9313, 0.7442, 0.9283], ["O", 0.4217, 0.6686, 0.6729], ["Ta", 0.0362, 0.7698, 0.8079], ["Ta", 0.1008, 0.9696, 0.5418], ["Ta", 0.848, 0.1829, 0.5098], ["O", 0.638, 0.6259, 0.5441], ["O", 0.7157, 0.1784, 0.5412], ["O", 0.9875, 0.0191, 0.9176], ["O", 0.2632, 0.9904, 0.8157], ["O", 0.3161, 0.49, 0.9623], ["O", 0.9807, 0.8042, 0.6348], ["Ta", 0.0514, 0.4397, 0.5093], ["Ta", 0.4025, 0.9316, 0.8366], ["O", 0.7933, 0.2542, 0.4641], ["O", 0.3896, 0.9387, 0.893], ["O", 0.8091, 0.9052, 0.8713], ["O", 0.147, 0.4572, 0.7815], ["O", 0.0861, 0.1014, 0.4387], ["O", 0.8579, 0.1297, 0.7219], ["Ta", 0.0809, 0.6721, 0.9141], ["O", 0.9535, 0.313, 0.5248], ["O", 0.2157, 0.287, 0.9256], ["O", 0.3633, 0.7627, 0.8545], ["O", 0.2662, 0.8747, 0.6334], ["O", 0.9103, 0.8803, 0.4373], ["O", 0.1872, 0.4088, 0.4817], ["O", 0.1724, 0.8249, 0.9203], ["O", 0.9607, 0.5045, 0.4702], ["O", 0.289, 0.2049, 0.4711], ["O", 0.5952, 0.5879, 0.9855], ["Ta", 0.3744, 0.9176, 0.4975], ["O", 0.6582, 0.188, 0.9724], ["O", 0.738, 0.133, 0.8347], ["O", 0.0499, 0.0644, 0.7668], ["O", 0.3305, 0.6068, 0.5689], ["O", 0.5859, 0.2324, 0.8907], ["O", 0.0148, 0.9283, 0.8302], ["O", 0.3775, 0.5365, 0.8094], ["O", 0.9561, 0.1518, 0.8345], ["Ta", 0.9877, 0.468, 0.7849], ["O", 0.739, 0.8779, 0.54], ["Ta", 0.4955, 0.5076, 0.9405], ["Ta", 0.569, 0.2165, 0.8338], ["Ta", 0.3485, 0.3403, 0.4959], ["O", 0.1935, 0.7431, 0.8002], ["O", 0.902, 0.5997, 0.6578], ["O", 0.449, 0.7755, 0.515], ["Ta", 0.8765, 0.9057, 0.9258], ["O", 0.8225, 0.9614, 0.78], ["O", 0.421, 0.2925, 0.8315], ["O", 0.9444, 0.4566, 0.729], ["O", 0.5437, 0.5025, 0.7315], ["O", 0.4586, 0.6847, 0.9383], ["O", 0.0942, 0.4474, 0.6249], ["O", 0.4632, 0.2339, 0.5241], ["O", 0.0025, 0.8369, 0.7572], ["O", 0.5935, 0.3073, 0.5928], ["O", 0.9984, 0.8512, 0.5192], ["Ta", 0.9425, 0.9788, 0.7322], ["O", 0.2305, 0.6474, 0.631], ["Ta", 0.241, 0.4438, 0.9087], ["O", 0.2511, 0.6327, 0.9035], ["O", 0.888, 0.3129, 0.7786], ["O", 0.6363, 0.0384, 0.6019]]}, "structure_after_r2scan": {"lattice_angstrom": [[11.336, 0.0, 0.0], [0.0, 11.336, 0.0], [0.0, 0.0, 33.808]], "sites_fractional": [["Ga", 0.0055, 0.006, 0.4131], ["Ga", 0.2241, 0.1854, 0.439], ["Ga", 0.0432, 0.5372, 0.4204], ["Ga", 0.2396, 0.7519, 0.4198], ["Ga", 0.5575, 0.0514, 0.4221], ["Ga", 0.711, 0.21, 0.4214], ["Ga", 0.4838, 0.4999, 0.4255], ["Ga", 0.7943, 0.783, 0.4151], ["As", 0.133, 0.3719, 0.3805], ["As", 0.3748, 0.1282, 0.3816], ["As", 0.1323, 0.879, 0.3736], ["As", 0.3753, 0.6282, 0.3785], ["As", 0.6261, 0.3823, 0.3827], ["As", 0.8695, 0.1325, 0.3763], ["As", 0.6316, 0.8816, 0.3784], ["As", 0.8865, 0.6245, 0.3775], ["Ga", 0.0031, 0.2553, 0.3376], ["Ga", 0.2588, 0.0074, 0.3361], ["Ga", 0.0041, 0.7529, 0.3351], ["Ga", 0.2517, 0.4985, 0.3375], ["Ga", 0.4985, 0.2571, 0.3394], ["Ga", 0.7531, 0.0021, 0.3351], ["Ga", 0.5039, 0.7517, 0.3376], ["Ga", 0.7503, 0.4988, 0.3379], ["As", 0.125, 0.125, 0.2934], ["As", 0.375, 0.375, 0.2934], ["As", 0.125, 0.625, 0.2934], ["As", 0.375, 0.875, 0.2934], ["As", 0.625, 0.125, 0.2934], ["As", 0.875, 0.375, 0.2934], ["As", 0.625, 0.625, 0.2934], ["As", 0.875, 0.875, 0.2934], ["Ga", 0.0, 0.0, 0.2515], ["Ga", 0.25, 0.25, 0.2515], ["Ga", 0.0, 0.5, 0.2515], ["Ga", 0.25, 0.75, 0.2515], ["Ga", 0.5, 0.0, 0.2515], ["Ga", 0.75, 0.25, 0.2515], ["Ga", 0.5, 0.5, 0.2515], ["Ga", 0.75, 0.75, 0.2515], ["As", 0.125, 0.375, 0.2096], ["As", 0.375, 0.125, 0.2096], ["As", 0.125, 0.875, 0.2096], ["As", 0.375, 0.625, 0.2096], ["As", 0.625, 0.375, 0.2096], ["As", 0.875, 0.125, 0.2096], ["As", 0.625, 0.875, 0.2096], ["As", 0.875, 0.625, 0.2096], ["Ga", 0.0, 0.25, 0.1677], ["Ga", 0.25, 0.0, 0.1677], ["Ga", 0.0, 0.75, 0.1677], ["Ga", 0.25, 0.5, 0.1677], ["Ga", 0.5, 0.25, 0.1677], ["Ga", 0.75, 0.0, 0.1677], ["Ga", 0.5, 0.75, 0.1677], ["Ga", 0.75, 0.5, 0.1677], ["As", 0.125, 0.125, 0.1257], ["As", 0.375, 0.375, 0.1257], ["As", 0.125, 0.625, 0.1257], ["As", 0.375, 0.875, 0.1257], ["As", 0.625, 0.125, 0.1257], ["As", 0.875, 0.375, 0.1257], ["As", 0.625, 0.625, 0.1257], ["As", 0.875, 0.875, 0.1257], ["Ga", 0.0017, 0.0022, 0.0817], ["Ga", 0.2453, 0.2509, 0.0798], ["Ga", 0.9975, 0.5021, 0.0829], ["Ga", 0.2484, 0.7527, 0.0849], ["Ga", 0.5016, 0.9962, 0.0819], ["Ga", 0.7548, 0.2444, 0.0864], ["Ga", 0.4935, 0.5042, 0.0857], ["Ga", 0.7464, 0.7535, 0.081], ["As", 0.1088, 0.38, 0.0359], ["As", 0.3775, 0.1163, 0.0375], ["As", 0.1269, 0.8705, 0.0414], ["As", 0.3705, 0.6289, 0.0431], ["As", 0.6224, 0.371, 0.0513], ["As", 0.8696, 0.1272, 0.0401], ["As", 0.6199, 0.8726, 0.0343], ["As", 0.8701, 0.6239, 0.0396], ["Ga", 0.9407, 0.2871, 0.9964], ["Ga", 0.2785, 0.9568, 0.9985], ["Ga", 0.9926, 0.7529, 0.9982], ["Ga", 0.2212, 0.5355, 0.0016], ["Ga", 0.5327, 0.2328, 0.0066], ["Ga", 0.7392, 0.0162, 0.9946], ["Ga", 0.4894, 0.7349, 0.9933], ["Ga", 0.7307, 0.4926, 0.0059], ["O", 0.027, 0.6857, 0.8638], ["O", 0.6483, 0.4435, 0.9174], ["O", 0.7943, 0.0282, 0.4793], ["O", 0.0594, 0.9731, 0.6871], ["O", 0.7118, 0.3081, 0.7147], ["O", 0.7306, 0.7787, 0.6175], ["O", 0.5233, 0.333, 0.9627], ["Ta", 0.846, 0.8738, 0.4936], ["O", 0.4203, 0.4582, 0.8955], ["O", 0.165, 0.5059, 0.6928], ["O", 0.7629, 0.7547, 0.4681], ["Ta", 0.6857, 0.2879, 0.9329], ["Ta", 0.2407, 0.4647, 0.5849], ["O", 0.1568, 0.7582, 0.6856], ["O", 0.8541, 0.8478, 0.6964], ["O", 0.973, 0.0537, 0.5269], ["Ta", 0.8657, 0.2693, 0.7204], ["O", 0.5701, 0.4392, 0.6513], ["O", 0.901, 0.8899, 0.9858], ["Ta", 0.864, 0.9852, 0.8313], ["O", 0.5104, 0.9677, 0.5441], ["Ta", 0.4798, 0.2852, 0.6326], ["Ta", 0.4766, 0.6169, 0.5192], ["O", 0.3849, 0.3304, 0.7543], ["O", 0.8221, 0.2643, 0.8974], ["O", 0.7109, 0.6459, 0.6853], ["Ta", 0.6215, 0.8503, 0.5765], ["O", 0.5066, 0.97, 0.4653], ["Ta", 0.3062, 0.3555, 0.8054], ["O", 0.3154, 0.655, 0.7411], ["O", 0.1477, 0.6388, 0.4405], ["O", 0.9582, 0.3956, 0.8378], ["O", 0.9408, 0.3031, 0.6697], ["O", 0.4692, 0.4517, 0.5222], ["O", 0.5815, 0.2043, 0.7745], ["O", 0.2347, 0.9961, 0.5237], ["Ta", 0.8346, 0.7352, 0.6571], ["O", 0.9604, 0.6035, 0.7912], ["Ta", 0.261, 0.6383, 0.6856], ["O", 0.1776, 0.8, 0.5628], ["Ta", 0.3387, 0.7761, 0.9136], ["O", 0.2054, 0.0436, 0.9599], ["O", 0.4898, 0.2301, 0.6866], ["O", 0.0916, 0.4877, 0.9179], ["O", 0.5008, 0.6162, 0.4648], ["Ta", 0.0196, 0.4522, 0.6674], ["O", 0.6994, 0.3244, 0.8297], ["Ta", 0.122, 0.1352, 0.9266], ["Ta", 0.5723, 0.5583, 0.6866], ["O", 0.4313, 0.1471, 0.6061], ["Ta", 0.1369, 0.0744, 0.8171], ["O", 0.8038, 0.3674, 0.9749], ["O", 0.4751, 0.7911, 0.6001], ["O", 0.7413, 0.9728, 0.9415], ["O", 0.4264, 0.3698, 0.4522], ["O", 0.5274, 0.0309, 0.8315], ["Ta", 0.8496, 0.2681, 0.8425], ["O", 0.3668, 0.8424, 0.9707], ["Ta", 0.5669, 0.1222, 0.5692], ["O", 0.0079, 0.2211, 0.9531], ["O", 0.4584, 0.8037, 0.7913], ["O", 0.0766, 0.9828, 0.5986], ["O", 0.1179, 0.6454, 0.9768], ["O", 0.1601, 0.1035, 0.8717], ["O", 0.1132, 0.4995, 0.5463], ["Ta", 0.107, 0.8831, 0.6432], ["O", 0.3527, 0.3886, 0.6216], ["Ta", 0.3165, 0.7514, 0.5874], ["O", 0.2309, 0.3966, 0.8541], ["O", 0.2984, 0.8555, 0.4575], ["O", 0.2104, 0.2102, 0.7997], ["Ta", 0.5378, 0.3031, 0.7342], ["O", 0.2796, 0.344, 0.5494], ["Ta", 0.3541, 0.6709, 0.7948], ["O", 0.9467, 0.7358, 0.9368], ["O", 0.4351, 0.6424, 0.6772], ["Ta", 0.0394, 0.7461, 0.81], ["Ta", 0.09, 0.9439, 0.5434], ["Ta", 0.8432, 0.1654, 0.5092], ["O", 0.6019, 0.6827, 0.5452], ["O", 0.7257, 0.1556, 0.5462], ["O", 0.9896, 0.0133, 0.9159], ["O", 0.273, 0.9691, 0.8151], ["O", 0.3269, 0.4733, 0.9631], ["O", 0.9816, 0.7824, 0.631], ["Ta", 0.0701, 0.3963, 0.5053], ["Ta", 0.414, 0.9107, 0.8351], ["O", 0.7865, 0.2565, 0.4674], ["O", 0.3983, 0.9226, 0.8913], ["O", 0.822, 0.8798, 0.8712], ["O", 0.1562, 0.4321, 0.7812], ["O", 0.0911, 0.1025, 0.4449], ["O", 0.873, 0.1054, 0.7214], ["Ta", 0.0891, 0.6572, 0.9157], ["O", 0.9642, 0.2848, 0.524], ["O", 0.2262, 0.2734, 0.9247], ["O", 0.3761, 0.7435, 0.8542], ["O", 0.2685, 0.8607, 0.6297], ["O", 0.9157, 0.8842, 0.4356], ["O", 0.2002, 0.3291, 0.478], ["O", 0.1789, 0.8123, 0.9186], ["O", 0.9866, 0.4719, 0.4671], ["O", 0.3398, 0.151, 0.4767], ["O", 0.602, 0.5739, 0.9839], ["Ta", 0.3782, 0.934, 0.497], ["O", 0.6584, 0.1654, 0.9763], ["O", 0.7489, 0.1113, 0.8352], ["O", 0.0611, 0.0415, 0.7662], ["O", 0.3385, 0.5908, 0.5609], ["O", 0.5959, 0.2109, 0.8916], ["O", 0.0289, 0.9102, 0.8301], ["O", 0.3861, 0.5153, 0.8063], ["O", 0.9654, 0.1307, 0.8341], ["Ta", 0.9969, 0.4436, 0.7842], ["O", 0.7489, 0.8695, 0.5396], ["Ta", 0.4998, 0.494, 0.9423], ["Ta", 0.5803, 0.1945, 0.8353], ["Ta", 0.3796, 0.3054, 0.5008], ["O", 0.1952, 0.7102, 0.8062], ["O", 0.9187, 0.5761, 0.6578], ["O", 0.3866, 0.7796, 0.526], ["Ta", 0.8821, 0.8992, 0.9285], ["O", 0.836, 0.9357, 0.7808], ["O", 0.4321, 0.2711, 0.8312], ["O", 0.9629, 0.4299, 0.727], ["O", 0.5592, 0.4763, 0.7344], ["O", 0.4619, 0.672, 0.9389], ["O", 0.107, 0.4284, 0.6212], ["O", 0.4948, 0.2109, 0.5276], ["O", 0.0168, 0.8127, 0.7581], ["O", 0.6125, 0.2662, 0.6014], ["O", 0.995, 0.8288, 0.5157], ["Ta", 0.9559, 0.9533, 0.7328], ["O", 0.2559, 0.6248, 0.6255], ["Ta", 0.2509, 0.43, 0.9083], ["O", 0.2571, 0.6191, 0.9035], ["O", 0.8935, 0.2937, 0.7773], ["O", 0.6406, 0.9967, 0.6021]]}, "definitions": "The barrier for holes is the channel's valence edge less the insulator's, and that for electrons is the insulator's conduction edge less the channel's. By our own rule, the glass's valence edge passes over one filled level for every 20 anions, which in oxides usually puts it 0.2 to 0.7 eV under the highest, and with nitrogen can put it further. Its conduction edge passes over up to as many empty levels that are spread over fewer than ten atoms.", "run_times": ["r²SCAN and HSE06 on the channel's crystal in our DFT code (8 atoms): 46 s on 16 vCPUs (Intel Xeon).", "melt, quench and vibrations of the glass with PET-MAD, 6 runs (98 atoms): 900 to 1,981 s each on 4 vCPUs (AMD EPYC, Intel Xeon).", "r²SCAN relaxation of the glass in our DFT code, 6 runs (98 atoms): 135 to 507 s each on 16 vCPUs (AMD EPYC, Intel Xeon).", "levels of the glass in our DFT code, once with HSE06 and twice with dielectric-dependent PBE0, 6 runs (98 atoms): 205 to 414 s each on 16 vCPUs (AMD EPYC).", "melt and quench of the insulator on the channel with PET-MAD, 10 runs (226 atoms): 591 to 1,848 s each on 16 vCPUs (AMD EPYC, Intel Xeon).", "r²SCAN relaxation of the stack in our DFT code, 10 runs (226 atoms): 220 to 1,023 s each on 16 vCPUs (AMD EPYC, Intel Xeon)."]}